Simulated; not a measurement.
{"formula": "Y16Se16F15", "space_group": "Pm", "property": "Bader charges", "method": {"name": "r²SCAN, with Bader's analysis of the density", "program": "our DFT code", "known_error": "In our tests on over 100 crystals, our DFT code's and VASP's mean charges of an element differed by 0.01 e in the median, and by about 0.3 e at most, in perchlorates, where our DFT code's match a calculation with all the electrons."}, "notes": ["Sites are numbered by element in the order of the structure's list, and are given only where an element's atoms differ by 0.05 e or more.", "A Bader charge is not an oxidation state: in a salt it's usually smaller, and in an alloy it also counts how the atoms share the space.", "Our own script averages the atoms' charges, and gives any maximum of the density on a bond between two like atoms of a non-metal or metalloid to those atoms.", "The remaining notes are on the crystal's structure and ground state.", "r²SCAN can choose the wrong magnetic order, or give one to a crystal that really has none."], "caution": "The crystal's structure or ground state is in some doubt; see the notes after the results.", "structure": {"cell": {"a": 9.958, "b": 4.097, "c": 25.474, "beta": 97.56}, "sites": [["Y", "1a", 0, 0, 0], ["Y", "1a", 0.0771, 0, 0.2551], ["Y", "1a", 0.1624, 0, 0.5051], ["Y", "1a", 0.2418, 0, 0.7586], ["Y", "1a", 0.4927, 0, 0.0014], ["Y", "1a", 0.579, 0, 0.2467], ["Y", "1a", 0.66, 0, 0.4973], ["Y", "1a", 0.7454, 0, 0.7457], ["Y", "1b", 0.0461, 0.5, 0.6222], ["Y", "1b", 0.1196, 0.5, 0.8788], ["Y", "1b", 0.3771, 0.5, 0.1314], ["Y", "1b", 0.4632, 0.5, 0.38], ["Y", "1b", 0.5436, 0.5, 0.6304], ["Y", "1b", 0.6315, 0.5, 0.8763], ["Y", "1b", 0.8809, 0.5, 0.1189], ["Y", "1b", 0.9605, 0.5, 0.3722], ["Se", "1a", 0.2639, 0, 0.0565], ["Se", "1a", 0.3516, 0, 0.3041], ["Se", "1a", 0.434, 0, 0.5548], ["Se", "1a", 0.5213, 0, 0.8051], ["Se", "1a", 0.7293, 0, 0.9489], ["Se", "1a", 0.8154, 0, 0.1948], ["Se", "1a", 0.8985, 0, 0.4472], ["Se", "1a", 0.9828, 0, 0.6969], ["Se", "1b", 0.1395, 0.5, 0.1801], ["Se", "1b", 0.2244, 0.5, 0.4297], ["Se", "1b", 0.3078, 0.5, 0.6819], ["Se", "1b", 0.3921, 0.5, 0.9291], ["Se", "1b", 0.6024, 0.5, 0.0727], ["Se", "1b", 0.6889, 0.5, 0.3221], ["Se", "1b", 0.7713, 0.5, 0.5729], ["Se", "1b", 0.8591, 0.5, 0.8206], ["F", "1a", 0.0785, 0, 0.5863], ["F", "1a", 0.0801, 0, 0.9224], ["F", "1a", 0.1618, 0, 0.8386], ["F", "1a", 0.4362, 0, 0.1663], ["F", "1a", 0.5207, 0, 0.4157], ["F", "1a", 0.6028, 0, 0.6659], ["F", "1a", 0.9121, 0, 0.0835], ["F", "1a", 0.9933, 0, 0.3362], ["F", "1b", 0.0442, 0.5, 0.2907], ["F", "1b", 0.1294, 0.5, 0.5408], ["F", "1b", 0.212, 0.5, 0.7929], ["F", "1b", 0.5205, 0.5, 0.2111], ["F", "1b", 0.6025, 0.5, 0.4613], ["F", "1b", 0.6858, 0.5, 0.711], ["F", "1b", 0.9618, 0.5, 0.0371]], "relaxed_in": "r²SCAN", "starting_structure": "a calculated one from the Alexandria database"}, "values": {"mean_charges_e": {"Y": 2.12, "Se": -1.34, "F": -0.84}, "charges_of_unlike_sites_e": {"Y1": 2.08, "Y2": 2.17, "Y3": 2.17, "Y4": 2.18, "Y5": 1.98, "Y6": 2.17, "Y7": 2.17, "Y8": 2.16, "Y9": 2.17, "Y10": 1.9, "Y11": 2.16, "Y12": 2.17, "Y13": 2.16, "Y14": 1.98, "Y15": 2.17, "Y16": 2.16, "F1": -0.83, "F2": -0.9, "F3": -0.82, "F4": -0.83, "F5": -0.83, "F6": -0.83, "F7": -0.83, "F8": -0.83, "F9": -0.83, "F10": -0.83, "F11": -0.83, "F12": -0.83, "F13": -0.83, "F14": -0.83, "F15": -0.86}, "mean_basin_volumes_Å3": {"Y": 14.6, "Se": 36.8, "F": 13.8}}, "ground_state": {"method": "r²SCAN", "program": "our DFT code", "energy_above_hull_meV_per_atom": 29, "magnetic_order": "ferromagnetic", "kind_of_order_is_decided_in_this_method": false}, "notes_on_the_results": {"notes": ["The remaining notes are on the crystal's structure and ground state.", "The magnetic order is undecided, since no order with opposed spins was tried.", "In r²SCAN, a gap as narrow as this crystal's is often half the real one, or less."]}, "run_times": {"this_property": ["Our DFT code, r²SCAN single point with Bader charges (47 atoms, 42 k-points, spin-polarised): 4.0 min on 16 vCPUs (AMD EPYC)."]}}